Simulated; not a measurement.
{"formula": "CdSiP2", "space_group": "I-42d", "property": "the thermal expansion, the Grüneisen parameter, and the volume and bulk modulus when warm", "method": {"name": "quasi-harmonic phonons, starting from the crystal as relaxed in r²SCAN", "program": "The DFT code; the learned potential PET-OMAD; the learned potential PET-MAD; the learned potential PET-OMat", "settings": {"functional": "PBEsol", "axes": false}, "run_in": "PBEsol", "by_quantity": ["bulk modulus: PBEsol, Reuss's bound at 300 K, on the crystal relaxed again in that", "Grüneisen parameter: PBEsol, quasi-harmonic to first order, at 300 K, on the crystal relaxed again in that", "heat capacity: PBEsol, quasi-harmonic to first order, at constant pressure, with the electrons' part, if any, at 300 K, on the crystal relaxed again in that", "linear thermal expansion: PBEsol, quasi-harmonic to first order, at 300 K, on the crystal relaxed again in that; a mean over directions", "mean linear thermal expansion: PBEsol, quasi-harmonic to first order, on the crystal relaxed again in that; a mean over directions"], "in_general": "Phonons at a few wavevectors are calculated with the crystal pulled and pushed, after relaxing it in the chosen functional. Grüneisen's relation gives the expansion, at the volume of 0 K. Further anharmonicity and magnetic disorder are left out. For 50 simple crystals at 300 K, PBEsol and r²SCAN were typically 5–10% off measurement, and one time in ten a quarter off (Adachi, 2009; Corruccini and Gniewek, 1961; others). The DFT code gives the forces and stresses. Our own scripts take the compliance and the phonons by finite differences, and sum over the modes. Learned potentials, on structures that they relaxed, usually guide the choice of wavevectors and swelling.", "caveats": ["Learned potentials only chose its wavevectors and screened its stability.", "This first-order formula was chosen here over the full quasi-harmonic one because it matched measured expansions better, and this crystal may have been among those compared."]}, "caution": "Some of these results are doubtful; see the notes after them.", "structure": {"cell": {"a": 5.696, "c": 10.476}, "sites": [["Cd", "4a", 0, 0, 0], ["Si", "4b", 0, 0, 0.5], ["P", "8d", 0.2963, 0.25, 0.125]], "relaxed_in": "r²SCAN", "starting_structure": "a calculated one from the Open Quantum Materials Database"}, "values": {"mean_linear_thermal_expansion_at_300_K_by_PBEsol_in_10⁻⁶/K": 4.7, "mean_linear_thermal_expansion_from_300_to_1000_K_by_PBEsol_in_10⁻⁶/K": 5.6, "mean_Grüneisen_parameter_at_300_K_by_PBEsol": 0.67, "thermal_pressure_coefficient_at_300_K_by_PBEsol_in_MPa/K": 1.14, "Reuss_bulk_modulus_at_300_K_by_PBEsol_in_GPa": "80.6 (and 82.8 at 0 K without vibrations)", "heat_capacity_at_constant_pressure_at_300_K_by_PBEsol_in_J/(K·mol_of_atoms)": 21.4, "volume_at_300_K_with_vibrations_by_PBEsol_in_Å³_per_atom": "21.05 (and 20.90 without them)", "mean_linear_thermal_expansion_at_300_K_in_the_full_quasi-harmonic_approximation_by_PBEsol_in_10⁻⁶/K": 4.7, "share_of_the_positive_part_of_the_expansion_at_300_K_that_modes_with_a_negative_Grüneisen_parameter_cancel_by_PBEsol_in_%": 11}, "notes_on_the_results": {"notes": ["Thermal expansion, quasi-harmonic to first order, in the DFT code with PBEsol, after relaxing the crystal again in that method, to 20.90 Å³ per atom. The phonons are frozen waves at 3 special wavevectors, in supercells of up to 32 atoms, with the crystal pulled and pushed by up to 0.8%. As a check, another set that samples the zone more coarsely (3 special wavevectors, in supercells of up to 32 atoms) gives a mean coefficient of 4.6 × 10⁻⁶/K and a mean Grüneisen parameter of 0.66. Both sets were chosen by the learned potentials PET-OMAD and PET-MAD, which give 1.3 and 5.2 × 10⁻⁶/K for the mean coefficient, on structures that the potentials relaxed and DFT didn't.", "At 300 K the mean linear coefficient is 4.7 × 10⁻⁶/K. The mean coefficient is 1.0 at 100 K, 3.5 at 200 K, 5.2 at 400 K, 5.5 at 500 K, 5.8 at 700 K, 5.9 at 1000 K and 6.0 at 1300 K, and averages 5.6 from 300 to 1000 K. The modes and the stiffness are kept as at 0 K, so a real crystal's coefficient usually rises further when hot.", "At 300 K the coefficient is the mean Grüneisen parameter, 0.67, times the heat capacity, 1.69 J/(K cm³), over three times the bulk modulus, 81.3 GPa by Reuss's bound, all at the volume that zero-point motion gives at 0 K. The first two multiply to the thermal pressure coefficient, by which the pressure rises at fixed volume: 1.14 MPa/K. The full quasi-harmonic approximation, which lets the crystal soften as it swells and here, as a simplification, takes each frequency as a straight line in the strain, gives 4.7 × 10⁻⁶/K, and in insulators tends to overshoot.", "The lowest third of the modes, at 88 cm⁻¹ on average and with 64% of their kinetic energy on Cd, have a Grüneisen parameter of −0.11, and add −0.3 × 10⁻⁶/K to the mean coefficient. For the middle third (255 cm⁻¹, 71% on P) those are 1.00 and 2.4, and for the highest (434 cm⁻¹, 57% on P) 1.36 and 2.6. In the coarser set of wavevectors the parameters differ from these by up to 0.04, and the frequencies by up to 1%. Modes with a negative Grüneisen parameter cancel 11% of what the rest adds. In the coarser set that share is 14%.", "Zero-point motion changes the static crystal's volume by +0.49%, and warming to 300 K by a further +0.20%, which makes 21.05 Å³ per atom. That takes the bulk modulus from the static crystal's 82.8 GPa to 80.6. The heat capacity at 300 K is 21.4 J/(K·mol of atoms) at constant volume, and 21.4 at constant pressure.", "The calculated modes' frequencies follow, in cm⁻¹ at the volume of 0 K, with each one's Grüneisen parameter under an even pressure in brackets. At q = (1/4, 0, 1/4), which stands for 25.0% of the zone: 42 (−0.30), 52 (−0.16), 66 (−0.84), 72 (−0.47), 79 (0.62), 87 (0.52), 125 (0.24), 151 (0.37), 152 (0.52), 228 (0.84), 239 (0.79), 268 (1.24), 270 (1.12), 293 (1.04), 298 (0.82), 300 (1.10), 324 (1.28), 366 (1.33), 435 (1.43), 447 (1.38), 450 (1.40), 468 (1.52), 477 (1.42), 490 (1.30). At q = (1/4, 0, 3/4), which stands for 25.0% of the zone: 55 (−0.57), 63 (−0.39), 66 (−0.45), 76 (−0.21), 80 (0.29), 85 (0.08), 140 (−0.14), 147 (−0.18), 181 (0.58), 225 (1.09), 241 (1.12), 246 (0.93), 266 (1.29), 279 (1.26), 295 (1.03), 299 (1.15), 339 (1.26), 357 (1.28), 446 (1.36), 458 (1.32), 462 (1.39), 469 (1.51), 475 (1.31), 482 (1.37). At q = (1/2, 1/4, 1/4), which stands for 50.0% of the zone: 57 (−0.73), 62 (−0.46), 67 (−0.41), 76 (0.12), 81 (0.11), 89 (0.26), 138 (−0.07), 152 (0.07), 188 (0.83), 211 (0.96), 243 (1.01), 254 (1.11), 268 (1.16), 284 (1.15), 296 (0.96), 299 (1.10), 339 (1.26), 360 (1.26), 438 (1.38), 450 (1.39), 460 (1.39), 472 (1.47), 476 (1.42), 480 (1.34). Here q is in the reciprocal axes of the conventional cell.", "In DFT the crystal is stable at the wavevectors that were calculated, near the volume that zero-point motion gives it, and hasn't been tested elsewhere. It is stable throughout the zone in the learned potentials PET-OMAD, PET-MAD and PET-OMat, on structures that the potentials relaxed and DFT didn't. Left out are defects, melting and other changes of phase, and any anharmonicity beyond the modes' shift with strain."]}, "run_times": {"this_calculation": ["PBEsol single point, 12 runs (8 atoms): from 3 s (75 k-points) to 5 s (147 k-points) on 4 vCPUs, summing to 46 s.", "PBEsol single point, 126 runs (32 atoms): from 8 s (32 k-points) to 31 s (45 k-points) on 16 vCPUs, summing to 34 min.", "PBEsol relaxation (8 atoms, 75 k-points, 5 steps): 8 s on 4 vCPUs (AMD EPYC).", "The learned potential PET-OMAD, relaxation, and quasi-harmonic phonons in supercells (8-atom unit cell): 52 s on 4 vCPUs (AMD EPYC).", "The learned potential PET-MAD, relaxation, and quasi-harmonic phonons in supercells (8-atom unit cell): 71 s on 4 vCPUs (AMD EPYC).", "The learned potential PET-OMat, relaxation, and quasi-harmonic phonons in supercells (8-atom unit cell): 53 s on 4 vCPUs (AMD EPYC).", "Together these used 9.2 vCPU-hours."]}}